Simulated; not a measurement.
{"molecule": "InH2(hmds)", "what": "The cross section and rate for the ionisation of (bis(trimethylsilyl)amido)dihydridoindium by electrons, with its polarisability, in the gas", "formula": "C6H20InNSi2", "ligands": {"hmds": "bis(trimethylsilyl)amido"}, "about": "Each species is calculated as one molecule in vacuum, in its lowest form found. Molecules are chosen to fill series, and some have never been made.", "series": ["The ions of MH2(hmds), in the gas", "The ions of In(hmds)X2, in the gas", "The ions of InH2X, in the gas"], "method": {"structure": "The lowest form found of the neutral, a singlet, from starts that the learned potential OrbMol-v2 proposed. It was relaxed in ωB97X-D3(BJ), in PySCF.", "cross_section": "The binary-encounter-Bethe (BEB) model of Kim and Rudd (Phys. Rev. A 50, 3954), a formula with no fitted constant, on the binding and kinetic energies of Hartree–Fock orbitals from PySCF 2.15.1. Those are in def2-TZVP. The level with the largest share (96%) of the orbital that ωB97X-D3(BJ)'s ion lacks is moved to ωB97M-V's vertical ionisation energy, as is any that lies above that, and the others keep Hartree–Fock's energies, which are often too deep. The rates depend strongly on those levels, so they're rougher than the peak. It's the total over all the ions that a collision gives, but leaves out excitation followed by autoionisation. Orbitals of like energies are listed together. Atoms beyond Ne have that basis uncontracted, and SBKJC core potentials, after Huo and Kim (Chem. Phys. Lett. 319, 576). Ionisation from those cores is left out.", "on_G₀W₀'s_levels": "The same sum, on ωB97X-D3(BJ)'s orbitals in that basis, with their binding energies from PySCF's G₀W₀ (density-fitted, by analytic continuation), and with no level moved. Each estimates a band of the photoelectron spectrum, without spin–orbit coupling, though beyond about 20 eV a real band often breaks up into satellites. Levels that DFT puts deeper than 40 eV only keep DFT's energies, and are marked so. A level's make-up is Löwdin's, in the free atoms' orbitals.", "dipole_and_polarisability": "ωB97M-V without its VV10 term, in PySCF, with all electrons in x2c-TZVPPall and diffuse functions. The polarisability is the electronic part alone, from the dipole in small static fields."}, "checks_against_measurements": ["On 13 measured peak cross sections of main-group molecules (etchants, CO2 and halides of Si, Ga, Ge and Sn), BEB on Hartree–Fock's levels is off by a mean of 1.54 Å² (20.6%), and it misses the limits that were set beforehand (20% in values, 50% in their differences, and 85% of those with the right sign). Its mean signed error is -9.8%, and its largest is 3.71 Å². Its differences between related molecules are 38% off, and 10 of the 11 that are clearly not zero have the right sign. On those 13, BEB on G₀W₀'s levels is off by 22.7%, and misses the limits too. On 7 more (alcohols, oxides of nitrogen and C2H2), which are too few to judge, the two are off by 12.5% and 20.6%, or 16.1% and 19.5% with a rough value for SiMe4.", "The rates, and the cross sections away from the peak, aren't checked.", "On 240 measured photoelectron bands up to 20 eV, of 50 small closed-shell molecules with no metal (matched in order), G₀W₀ is off by a mean of 0.24 eV (1.6%) and at most 1.0 eV, which passes the limit of 3% that was set beforehand. On 58 measured first bands of closed shells, many with heavy atoms, G₀W₀ is off by a mean of 0.15 eV (1.3%) and at most 0.5 eV, which passes the limit of 3% that was set beforehand. Radicals' aren't checked.", "On 16 measured polarisabilities (of hydrides, halides, three metallocenes and OsO4), ωB97M-V is off by a mean of 0.31 Å³ (3.6%), which passes the limit of 6% that was set beforehand, as do its trends. It had no case like this one, so this counts as unchecked."], "vertical_ionisation_energy_eV": {"ωB97M-V": 8.32, "PBE0-D3(BJ)": 8.0, "r²SCAN-D4": 7.84, "B2GP-PLYP-D3(BJ)": 8.34}, "Hartree–Fock_orbitals_[binding_eV,kinetic_eV,electrons]": [[9.7, 37.8, 2, "moved to the ionisation energy"], [10.7, 35.5, 2], [11.3, 21.1, 2], [11.6, 29.3, 4], [12.6, 28.1, 4], [12.9, 33.6, 2], [14.3, 26.0, 10], [14.7, 25.3, 2], [15.1, 24.5, 6], [15.5, 23.2, 8], [16.6, 22.3, 2], [18.0, 25.1, 2], [25.0, 32.9, 8], [25.7, 40.1, 2], [26.2, 29.5, 2], [27.5, 97.4, 2], [28.0, 120.9, 8], [29.9, 60.7, 2], [97.4, 89.6, 6], [144.7, 59.7, 2], [304.6, 435.9, 12], [421.6, 601.9, 2]], "BEB_cross_section_Å²": {"10 eV": 0.316, "12 eV": 0.986, "15 eV": 3.49, "20 eV": 10.5, "30 eV": 20.2, "50 eV": 28.2, "70 eV": 29.8, "100 eV": 28.9, "200 eV": 22.8, "500 eV": 13.4, "1000 eV": 8.11}, "its_peak": {"eV": 72, "Å²": 29.8}, "BEB_rate_coefficient_for_Maxwellian_electrons_m³_per_s": {"kT = 2 eV": {"value": 6.8e-16, "with_the_methods'_highest_and_lowest_ionisation_energies": [6.8e-16, 8.1e-16]}, "kT = 3 eV": {"value": 5.5e-15, "with_the_methods'_highest_and_lowest_ionisation_energies": [5.5e-15, 6e-15]}, "kT = 5 eV": {"value": 3.7e-14, "with_the_methods'_highest_and_lowest_ionisation_energies": [3.7e-14, 3.9e-14]}, "kT = 10 eV": {"value": 2e-13, "with_the_methods'_highest_and_lowest_ionisation_energies": [2e-13, 2e-13]}}, "on_G₀W₀'s_levels": {"G₀W₀_levels_[binding_eV,kinetic_eV,electrons,make-up]": [[8.7, 39.9, 2, "57% N 2p, 24% C 2p"], [9.9, 36.7, 2, "40% C 2p, 32% N 2p"], [10.7, 27.4, 6, "49% C 2p, 24% H 1s"], [11.4, 28.8, 2, "39% C 2p, 25% N 2p"], [11.7, 29.3, 2, "35% C 2p, 21% H 1s"], [11.7, 34.2, 2, "37% C 2p, 34% N 2p"], [13.5, 26.7, 10, "55% C 2p, 39% H 1s"], [13.8, 25.7, 2, "58% C 2p, 36% H 1s"], [14.1, 25.0, 6, "57% C 2p, 33% H 1s"], [14.5, 23.4, 8, "55% C 2p, 30% H 1s"], [15.3, 22.2, 2, "29% C 2p"], [16.2, 25.2, 2, "32% C 2p, 31% N 2p"], [21.9, 33.7, 8, "51% C 2s, 38% H 1s"], [22.3, 48.2, 2, "36% C 2s, 26% H 1s"], [22.8, 31.1, 2, "47% C 2s, 31% H 1s"], [23.8, 91.6, 2, "66% In 4d"], [24.5, 118.6, 8, "98% In 4d"], [25.1, 58.1, 2, "45% N 2s, 23% In 4d"], [85.2, 89.9, 6, "100% In 4p", "DFT's"], [128.3, 60.5, 2, "99% In 4s", "DFT's"], [278.8, 435.5, 12, "99% C 1s", "DFT's"], [390.5, 601.4, 2, "100% N 1s", "DFT's"]], "BEB_cross_section_Å²": {"10 eV": 0.236, "12 eV": 1.41, "15 eV": 5.04, "20 eV": 13.1, "30 eV": 24.0, "50 eV": 32.3, "70 eV": 33.7, "100 eV": 32.3, "200 eV": 25.3, "500 eV": 14.7, "1000 eV": 8.91}, "its_peak": {"eV": 70, "Å²": 33.7}, "BEB_rate_coefficient_for_Maxwellian_electrons_m³_per_s": {"kT = 2 eV": 8.6e-16, "kT = 3 eV": 7.1e-15, "kT = 5 eV": 4.7e-14, "kT = 10 eV": 2.4e-13}, "agreement": "Its first level, at 8.66 eV, is 4% above ωB97M-V's vertical ionisation energy. Its peak is 13% above that on Hartree–Fock's levels, and its rate at kT = 3 eV is 29% above theirs."}, "in_ωB97M-V": {"dipole_moment_D": 0.2, "mean_polarisability_Å³": 24.6}, "atoms_in_ωB97X-D3(BJ)_Å": "In 0.000 0.000 0.000; H -1.590 -0.464 -0.458; H 0.414 1.113 1.242; C 1.844 -2.128 1.562; Si 2.685 -1.718 -0.075; C 3.202 -3.318 -0.904; C 4.217 -0.706 0.296; N 1.547 -0.860 -1.025; Si 1.545 -0.617 -2.721; C 0.423 0.856 -3.070; C 3.264 -0.228 -3.359; C 0.874 -2.095 -3.655; H 1.601 -1.218 2.136; H 0.916 -2.704 1.402; H 2.497 -2.740 2.206; H 3.687 -3.128 -1.875; H 2.331 -3.968 -1.085; H 3.919 -3.872 -0.277; H 4.913 -1.253 0.953; H 3.947 0.238 0.796; H 4.756 -0.453 -0.631; H -0.626 0.645 -2.800; H 0.425 1.117 -4.140; H 0.756 1.754 -2.519; H 3.250 -0.055 -4.447; H 3.962 -1.058 -3.163; H 3.670 0.674 -2.874; H 1.507 -2.982 -3.496; H 0.830 -1.901 -4.740; H -0.143 -2.343 -3.312", "run_times": ["ωB97X-D3(BJ) relaxations of a neutral species, with its vibrations, and its single points in four functionals and with spin–orbit coupling, and its ions at that structure, its Hartree–Fock orbitals and its dipole in small fields, in PySCF (30 atoms): 2,114 s on 16 vCPUs (Intel Xeon).", "ωB97X-D3(BJ) single points of a neutral and its cation, with the neutral's Hartree–Fock orbitals and G0W0 levels, in PySCF (30 atoms): 368 s on 16 vCPUs (Intel Xeon)."]}